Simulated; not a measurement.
{"formula": "Nb6FeSn2", "space_group": "P-62m", "property": "Mössbauer parameters", "of": {"nucleus": "119Sn"}, "method": {"name": "r²SCAN", "program": "dft", "known_error": "In our tests its isomer shifts missed 27 measured ones by 0.12 mm/s on average, and its splittings were typically a quarter off, and too large for tin(II)."}, "notes": ["The parameters are for atoms at rest. Velocities are for the γ ray of 23.87 keV. The splitting has the sign of eQVzz, for the excited level's tabulated quadrupole moment Q of −132 mb (Stone, IAEA, INDC(NDS)-0833, 2021).", "The hyperfine field rests on the calculated magnetic order, leaves out its orbital and dipolar parts, and isn't given as a value. At Sb in Pd₂MnSb it was 15% too large (Phys. Rev. C 13, OSTI 7362589).", "The isomer shift is against CaSnO₃ or SnO₂, from the density at the nucleus by a straight line that is fitted to the measured shifts of 27 sites. How well it ranks similar crystals hasn't been tested.", "Spin–orbit coupling is left out, which can move the gradients at and beside Sn. In our tests it moved some heavy elements' by next to nothing, and Bi's in Bi₂Se₃ by over half.", "The gradients are those of the magnetic state, whose order, uneven filling of the orbitals or slight distortion can give a site a gradient or an asymmetry that the structure's symmetry forbids.", "The remaining notes are on the crystal's structure and ground state.", "r²SCAN puts the magnetic metals Cr, Fe and Co too low in energy beside many of their compounds, so one that has been made can seem unstable, most of all where that element is among its competing phases.", "r²SCAN can give a metal moments that are too large, or that the real one lacks, and can choose the wrong order."], "structure": {"cell": {"a": 7.45, "c": 3.414}, "sites": [["Nb", "3f", 0.3904, 0, 0], ["Nb", "3g", 0.7572, 0, 0.5], ["Fe", "1a", 0, 0, 0], ["Sn", "2d", "1/3", "2/3", 0.5]], "relaxed_in": "r²SCAN", "starting_structure": "a calculated one from the Alexandria database"}, "values": {"sites": {"Sn": {"isomer_shift_mm_per_s": 1.62, "quadrupole_splitting_mm_per_s": -0.91, "Vzz_1e21_V_per_m2": 10.9, "asymmetry": 0, "Vzz_axis": "along c", "contact_hyperfine_field_T": null}}}, "ground_state": {"method": "r²SCAN", "program": "dft", "energy_above_hull_meV_per_atom": 135, "magnetic_order": "antiferromagnetic"}, "notes_on_the_results": {"notes": ["At Sn the calculation gives a contact hyperfine field of size 0.0 to 1.7 T.", "By Löwdin's projections, Sn's valence shell holds 1.23 s and 3.02 p electrons, of which the p orbital along the axis of Vzz holds 0.92 electrons, and the two across it 1.05 each on average. These counts move charge from anions to cations, so they compare only between sites with like neighbours, and to about 0.03 electron. In our tests an imbalance of under 0.2 electron followed the gradient poorly. In a few test crystals an s electron was worth about +3.6 mm/s of shift, and a p electron −0.4."]}, "run_times": {"this_property": ["r²SCAN single point with electric field gradients, 2 runs (36 atoms, spin-polarised): 3.1 min (108 k-points) and 4.1 min (196 k-points) on 16 vCPUs (Intel Xeon).", "r²SCAN single point (36 atoms, 256 k-points, spin-polarised): 6.5 min on 16 vCPUs (Intel Xeon).", "Together these used 3.6 vCPU-hours."]}}